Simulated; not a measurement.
{"series": "The ions of TiH₄₋ₙ(vinyl)ₙ, in the gas", "what_changes": "the number of H ligands that vinyl replaces, n", "about": "These values are gathered from the members' own records, and the series may have further members that aren't given here. A pair of members is compared in the methods that have both. The methods disagree on it if two put it in opposite orders, each by more than any stated margin, and it's otherwise too close to tell if one is within that margin. Signs are counted likewise. A percentage is null where the mean size is within the margin. Agreement between methods doesn't show that they're right.", "quantities": [{"quantity": "the vertical ionisation energy, in eV", "methods_and_checks": ["Single points in PySCF, in a triple-zeta basis with diffuse functions (quadruple zeta for CCSD(T)), on ωB97X-D3(BJ) structures, with a shared spin–orbit shift and, unless the value is vertical, zero-point energy. A member may never have been made. The check that follows covers only the members that are marked as within it. On 24 measured vertical ionisation energies of transition metals' compounds (d⁰ and d¹⁰ halides and oxides, metallocenes and two carbonyls), ωB97M-V is off by a mean of 0.22 eV (2.3%), which passes the limit of 5% that was set beforehand, as do its trends."], "members": [{"member": "TiH4", "note": "In the reference determinant of B2GP-PLYP-D3(BJ), TiH4⁺ at the neutral's structure is a mixture of spins (⟨S²⟩ is 1.11, against 0.75 for a pure doublet), which makes B2GP-PLYP-D3(BJ) less sure.", "ωB97M-V": 11.29, "PBE0-D3(BJ)": 11.07, "r²SCAN-D4": 11.02, "B2GP-PLYP-D3(BJ)": 11.49, "CCSD(T)": 11.23}, {"member": "TiH(vinyl)3", "note": "TiH(vinyl)3 has 3 further Ti–C contacts at a bonding distance (2.35 Å) and 3 further Ti–H contacts at a bonding distance (2.07 Å).", "ωB97M-V": 9.22, "PBE0-D3(BJ)": 9.01, "r²SCAN-D4": 8.77, "B2GP-PLYP-D3(BJ)": 9.08, "CCSD(T)": 9.21}, {"member": "Ti(vinyl)4", "note": "In B2GP-PLYP-D3(BJ), Ti(vinyl)4⁺ at the neutral's structure slid away from the electronic state that it started in.", "ωB97M-V": 9.32, "PBE0-D3(BJ)": 8.94, "r²SCAN-D4": 8.64, "B2GP-PLYP-D3(BJ)": 9.33, "CCSD(T)": 9.48}], "agreement": {"margin": 0.05, "all methods": {"on_each_member's_sign": {"agree": 3, "disagree": 0}, "on_each_pair's_order": {"agree": 2, "disagree": 1}}, "PBE0-D3(BJ) against ωB97M-V": {"on_each_member's_sign": {"agree": 3, "disagree": 0}, "on_each_pair's_order": {"agree": 2, "disagree": 1}, "mean_difference": -0.27, "mean_absolute_difference_as_percent_of_the_mean_size": 2.7, "mean_absolute_difference_in_changes_between_members_as_percent_of_their_mean_size": 8.2}, "r²SCAN-D4 against ωB97M-V": {"on_each_member's_sign": {"agree": 3, "disagree": 0}, "on_each_pair's_order": {"agree": 2, "disagree": 1}, "mean_difference": -0.467, "mean_absolute_difference_as_percent_of_the_mean_size": 4.7, "mean_absolute_difference_in_changes_between_members_as_percent_of_their_mean_size": 19.8}, "B2GP-PLYP-D3(BJ) against ωB97M-V": {"on_each_member's_sign": {"agree": 3, "disagree": 0}, "on_each_pair's_order": {"agree": 3, "disagree": 0}, "mean_difference": 0.0233, "mean_absolute_difference_as_percent_of_the_mean_size": 1.2, "mean_absolute_difference_in_changes_between_members_as_percent_of_their_mean_size": 16.4}, "CCSD(T) against ωB97M-V": {"on_each_member's_sign": {"agree": 3, "disagree": 0}, "on_each_pair's_order": {"agree": 3, "disagree": 0}, "mean_difference": 0.03, "mean_absolute_difference_as_percent_of_the_mean_size": 0.8, "mean_absolute_difference_in_changes_between_members_as_percent_of_their_mean_size": 10.6}}}, {"quantity": "the adiabatic ionisation energy, in eV", "methods_and_checks": ["Single points in PySCF, in a triple-zeta basis with diffuse functions (quadruple zeta for CCSD(T)), on ωB97X-D3(BJ) structures, with a shared spin–orbit shift and, unless the value is vertical, zero-point energy. A member may never have been made. Each ion has the lowest form that any start reached. Other isomers weren't searched for, and may lie lower. The check that follows covers only the members that are marked as within it. On 23 measured adiabatic ionisation energies of transition metals' compounds (small oxides, carbonyls, Cp compounds and three monofluorides), ωB97M-V is off by a mean of 0.22 eV (2.9%), which passes the limit of 5% that was set beforehand, as do its trends."], "members": [{"member": "TiH4", "note": "TiH4⁺ has 2 new H–H contacts at a bonding distance (0.81 Å). So this value isn't comparable with an intact ion's. ωB97M-V is 0.39 eV from CCSD(T) for this value, so the main value is unsure. In ωB97M-V, TiH4⁺ is a mixture of spins (⟨S²⟩ is 1.00, against 0.75 for a pure doublet), and no energy is corrected for that. Its own record has more doubts.", "ωB97M-V": 7.27, "PBE0-D3(BJ)": 7.21, "r²SCAN-D4": 7.54, "B2GP-PLYP-D3(BJ)": 7.34, "CCSD(T)": 7.67}, {"member": "TiH(vinyl)3", "note": "TiH(vinyl)3 has 3 further Ti–C contacts at a bonding distance (2.35 Å) and 3 further Ti–H contacts at a bonding distance (2.07 Å). TiH(vinyl)3⁺ has 2 stretched or broken Ti–H bonds (2.78, 2.80 Å) and 1 new C–H contact at a bonding distance (1.10 Å). So this value isn't comparable with an intact ion's.", "ωB97M-V": 5.57, "PBE0-D3(BJ)": 5.58, "r²SCAN-D4": 5.68, "B2GP-PLYP-D3(BJ)": 5.83, "CCSD(T)": 5.9}, {"member": "Ti(vinyl)4", "note": "Ti(vinyl)4⁺ has 2 new Ti–C contacts at a bonding distance (2.30 Å), 2 new Ti–H contacts at a bonding distance (2.04 Å) and 1 new C–C contact at a bonding distance (1.47 Å). So this value isn't comparable with an intact ion's.", "ωB97M-V": 4.98, "PBE0-D3(BJ)": 4.85, "r²SCAN-D4": 4.95, "B2GP-PLYP-D3(BJ)": 5.21, "CCSD(T)": 5.2}], "agreement": {"margin": 0.05, "all methods": {"on_each_member's_sign": {"agree": 3, "disagree": 0}, "on_each_pair's_order": {"agree": 3, "disagree": 0}}, "PBE0-D3(BJ) against ωB97M-V": {"on_each_member's_sign": {"agree": 3, "disagree": 0}, "on_each_pair's_order": {"agree": 3, "disagree": 0}, "mean_difference": -0.06, "mean_absolute_difference_as_percent_of_the_mean_size": 1.1, "mean_absolute_difference_in_changes_between_members_as_percent_of_their_mean_size": 6.1}, "r²SCAN-D4 against ωB97M-V": {"on_each_member's_sign": {"agree": 3, "disagree": 0}, "on_each_pair's_order": {"agree": 3, "disagree": 0}, "mean_difference": 0.117, "mean_absolute_difference_as_percent_of_the_mean_size": 2.3, "mean_absolute_difference_in_changes_between_members_as_percent_of_their_mean_size": 13.1}, "B2GP-PLYP-D3(BJ) against ωB97M-V": {"on_each_member's_sign": {"agree": 3, "disagree": 0}, "on_each_pair's_order": {"agree": 3, "disagree": 0}, "mean_difference": 0.187, "mean_absolute_difference_as_percent_of_the_mean_size": 3.1, "mean_absolute_difference_in_changes_between_members_as_percent_of_their_mean_size": 8.3}, "CCSD(T) against ωB97M-V": {"on_each_member's_sign": {"agree": 3, "disagree": 0}, "on_each_pair's_order": {"agree": 3, "disagree": 0}, "mean_difference": 0.317, "mean_absolute_difference_as_percent_of_the_mean_size": 5.3, "mean_absolute_difference_in_changes_between_members_as_percent_of_their_mean_size": 7.9}}}, {"quantity": "the adiabatic electron affinity, in eV", "methods_and_checks": ["Single points in PySCF, in a triple-zeta basis with diffuse functions (quadruple zeta for CCSD(T)), on ωB97X-D3(BJ) structures, with a shared spin–orbit shift and, unless the value is vertical, zero-point energy. A member may never have been made. Each ion has the lowest form that any start reached. Other isomers weren't searched for, and may lie lower. The check that follows covers only the members that are marked as within it. On 36 measured adiabatic electron affinities of transition metals' compounds (mostly oxides and carbonyls, with only two halides), ωB97M-V is off by a mean of 0.20 eV (9.8%), which passes the limit of 12% that was set beforehand, as do its trends."], "members": [{"member": "TiH4", "note": "It's within the check.", "ωB97M-V": 1.79, "PBE0-D3(BJ)": 1.72, "r²SCAN-D4": 1.55, "B2GP-PLYP-D3(BJ)": 1.63, "CCSD(T)": 1.69}, {"member": "TiH(vinyl)3", "note": "TiH(vinyl)3 has 3 further Ti–C contacts at a bonding distance (2.35 Å) and 3 further Ti–H contacts at a bonding distance (2.07 Å). TiH(vinyl)3⁻ has 3 stretched or broken Ti–H bonds (3.14, 3.25, 3.31 Å). So this value isn't comparable with an intact ion's.", "ωB97M-V": 1.21, "PBE0-D3(BJ)": 1.02, "r²SCAN-D4": 0.89, "B2GP-PLYP-D3(BJ)": 0.83, "CCSD(T)": 0.95}, {"member": "Ti(vinyl)4", "ωB97M-V": 1.37, "PBE0-D3(BJ)": 1.28, "r²SCAN-D4": 1.14, "B2GP-PLYP-D3(BJ)": 1.03}], "agreement": {"margin": 0.05, "all methods": {"on_each_member's_sign": {"agree": 3, "disagree": 0}, "on_each_pair's_order": {"agree": 3, "disagree": 0}}, "PBE0-D3(BJ) against ωB97M-V": {"on_each_member's_sign": {"agree": 3, "disagree": 0}, "on_each_pair's_order": {"agree": 3, "disagree": 0}, "mean_difference": -0.117, "mean_absolute_difference_as_percent_of_the_mean_size": 8.0, "mean_absolute_difference_in_changes_between_members_as_percent_of_their_mean_size": 20.7}, "r²SCAN-D4 against ωB97M-V": {"on_each_member's_sign": {"agree": 3, "disagree": 0}, "on_each_pair's_order": {"agree": 3, "disagree": 0}, "mean_difference": -0.263, "mean_absolute_difference_as_percent_of_the_mean_size": 18.1, "mean_absolute_difference_in_changes_between_members_as_percent_of_their_mean_size": 15.5}, "B2GP-PLYP-D3(BJ) against ωB97M-V": {"on_each_member's_sign": {"agree": 3, "disagree": 0}, "on_each_pair's_order": {"agree": 3, "disagree": 0}, "mean_difference": -0.293, "mean_absolute_difference_as_percent_of_the_mean_size": 20.1, "mean_absolute_difference_in_changes_between_members_as_percent_of_their_mean_size": 37.9}, "CCSD(T) against ωB97M-V": {"on_each_member's_sign": {"agree": 2, "disagree": 0}, "on_each_pair's_order": {"agree": 1, "disagree": 0}, "mean_difference": -0.18, "mean_absolute_difference_as_percent_of_the_mean_size": 12.0, "mean_absolute_difference_in_changes_between_members_as_percent_of_their_mean_size": 27.6}}}, {"quantity": "the peak of the total cross section for ionisation by electrons, in Å²", "methods_and_checks": ["The binary-encounter-Bethe (BEB) model, on PySCF's Hartree–Fock orbitals with its threshold moved to DFT's ionisation energy, or on G₀W₀'s levels from ωB97X-D3(BJ). Both have core potentials beyond Ne. On 1 measured peak cross section of a transition metal's compound, BEB on Hartree–Fock's levels is off by 0.30 Å² (2.0%), but that is too few to judge."], "members": [{"member": "TiH4", "BEB on Hartree–Fock's levels": 5.97, "BEB on G₀W₀'s levels": 5.9}, {"member": "TiH(vinyl)3", "note": "TiH(vinyl)3 has 3 further Ti–C contacts at a bonding distance (2.35 Å) and 3 further Ti–H contacts at a bonding distance (2.07 Å).", "BEB on Hartree–Fock's levels": 18.8, "BEB on G₀W₀'s levels": 21.2}, {"member": "Ti(vinyl)4", "BEB on Hartree–Fock's levels": 23.1, "BEB on G₀W₀'s levels": 26.2}], "agreement": {"BEB on G₀W₀'s levels against BEB on Hartree–Fock's levels": {"on_each_member's_sign": {"agree": 3, "disagree": 0}, "on_each_pair's_order": {"agree": 3, "disagree": 0}, "mean_difference": 1.81, "mean_absolute_difference_as_percent_of_the_mean_size": 11.6, "mean_absolute_difference_in_changes_between_members_as_percent_of_their_mean_size": 18.5}}}, {"quantity": "the mean static electronic polarisability, in Å³", "methods_and_checks": ["ωB97M-V without its VV10 term, in PySCF, with all electrons in x2c-TZVPPall and diffuse functions. The polarisability is the electronic part alone, from the dipole in small static fields. The check that follows covers only the members that are marked as within it. On 16 measured polarisabilities (of hydrides, halides, three metallocenes and OsO4), ωB97M-V is off by a mean of 0.31 Å³ (3.6%), which passes the limit of 6% that was set beforehand, as do its trends."], "members": [{"member": "TiH4", "ωB97M-V": 6.95}, {"member": "TiH(vinyl)3", "note": "TiH(vinyl)3 has 3 further Ti–C contacts at a bonding distance (2.35 Å) and 3 further Ti–H contacts at a bonding distance (2.07 Å).", "ωB97M-V": 16.5}, {"member": "Ti(vinyl)4", "ωB97M-V": 21.3}]}]}